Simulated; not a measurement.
{"formula": "TaFe4Sn", "space_group": "F-43m", "property": "Mössbauer parameters", "of": {"nucleus": "119Sn"}, "method": {"name": "r²SCAN", "program": "dft", "known_error": "In our tests its isomer shifts missed 27 measured ones by 0.12 mm/s on average, and its splittings were typically a quarter off, and too large for tin(II)."}, "notes": ["The parameters are for atoms at rest. Velocities are for the γ ray of 23.87 keV.", "The hyperfine field rests on the calculated magnetic order, leaves out its orbital and dipolar parts, and isn't given as a value. At Sb in Pd₂MnSb it was 15% too large (Phys. Rev. C 13, OSTI 7362589).", "The isomer shift is against CaSnO₃ or SnO₂, from the density at the nucleus by a straight line that is fitted to the measured shifts of 27 sites. How well it ranks similar crystals hasn't been tested.", "The values leave out spin–orbit coupling.", "The remaining notes are on the crystal's structure and ground state.", "r²SCAN puts the magnetic metals Cr, Fe and Co too low in energy beside many of their compounds, so one that has been made can seem unstable, most of all where that element is among its competing phases. r²SCAN puts grey tin, the reference for Sn, about 0.1 eV per atom too far below white tin, the metal (against the real difference in Mehl et al., arXiv:2010.07168). So a metal's formation energy can be about 0.1 eV too high for each Sn atom, as our fit to measured intermetallics also finds, with a wide scatter. That changes its energy above the hull only where elemental Sn is a competing phase.", "The magnetic orders were compared without spin–orbit coupling, which is strong on Ta, and can change which is lowest.", "r²SCAN can give a metal moments that are too large, or that the real one lacks, and can choose the wrong order."], "structure": {"cell": {"a": 6.946}, "sites": [["Ta", "4a", 0, 0, 0], ["Fe", "16e", 0.6253, 0.6253, 0.6253], ["Sn", "4c", 0.25, 0.25, 0.25]], "relaxed_in": "r²SCAN", "starting_structure": "a calculated one from the Alexandria database"}, "values": {"sites": {"Sn": {"isomer_shift_mm_per_s": 1.19, "quadrupole_splitting_mm_per_s": 0, "contact_hyperfine_field_T": null}}}, "ground_state": {"method": "r²SCAN", "program": "dft", "energy_above_hull_meV_per_atom": 21, "magnetic_order": "ferrimagnetic"}, "notes_on_the_results": {"notes": ["At Sn the calculation gives a contact hyperfine field of +36.8 T, counted as positive along the crystal's net spin moment.", "By Löwdin's projections, Sn's valence shell holds 1.36 s and 3.35 p electrons. These counts move charge from anions to cations, so they compare only between sites with like neighbours, and to about 0.03 electron. In a few test crystals an s electron was worth about +3.6 mm/s of shift, and a p electron −0.4."]}, "run_times": {"this_property": ["r²SCAN single point with electric field gradients (6 atoms, 17×17×17 k-mesh, spin-polarised): 38 s on 16 vCPUs (AMD EPYC).", "r²SCAN single point with electric field gradients (6 atoms, 13×13×13 k-mesh, spin-polarised): 61 s on 4 vCPUs (AMD EPYC).", "r²SCAN single point (6 atoms, 1,024 k-points, spin-polarised): 42 s on 4 vCPUs (AMD EPYC).", "Together these used 17 vCPU-minutes."]}}